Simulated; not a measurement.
{"title": "Selective deposition: a molecule's loss from a full layer of EtOH [ethanol] on bare C54-TiSi₂(001), by heat", "notation": "A star marks what is bound to the surface. Where an atom or a bond is called the face's, it may be the layer's.", "scope": "Only a few sorts of loss were searched, and “the by-product” is whatever leaves the layer. The molecule's going back as it came isn't among them. What a scission leaves on the metal wasn't followed further. No other isomer of what leaves was searched.", "series": [{"series": "Selective deposition: a molecule's loss from a layer of EtOH [ethanol] on each surface, by heat", "what_changes": "the surface"}, {"series": "Selective deposition: a molecule's loss from a layer of each inhibitor on bare C54-TiSi₂(001), by heat", "what_changes": "the inhibitor"}], "method": {"slab": "The slab was cut from the bulk crystal, with 4 atomic layers. The lowest 2 are held at the bulk's places. It carries a layer of C₂H₅O and H from EtOH, held by O–Ti bonds (EtOH → C₂H₅O* + H*), with 8 in the cell, or 5.1 per nm². Learned potentials proposed that packing, and it's full by our own criterion. For each sort of loss up to three molecules were tried, from the half that the potential finds better held (or the nearest pairs, for a disulfide), and the easiest is given. A weaker one may go sooner, and the last ones later. For this record DFT relaxed all but the 48 held atoms of the slab's 168 (Ti₃₂Si₆₄C₁₆H₄₈O₈), in a periodic cell of 12.55 by 12.62 Å at 98° (1.57 nm²) that is 27.5 Å high.", "dft": "Plane-wave PAW DFT, with a cutoff of 540 eV (around which the plane waves fade out), a 2×2 mesh of k-points shifted from Γ by 0.5 and 0.5 of a step, Gaussian smearing of 0.2 eV and a dipole correction. Each gas is one molecule in a box, at the same cutoff. Structures were converged on r²SCAN+rVV10's own forces, to 0.03 eV/Å unless a doubt says otherwise, by our optimiser, in which a learned potential only chooses the next point. Each energy is then a single point with a search for lower electronic states, magnetic ones included. The values in optB88-vdW, rev-vdW-DF2 and RPBE are such single points on r²SCAN+rVV10's structures, and not those methods' own minima or saddles. RPBE has no dispersion term, so can put a state that dispersion binds, as it does a large adsorbed molecule, far too high.", "search_for_reactions": "The sorts of reaction were chosen by rule, from the molecule's groups and the face's sites. Each was searched with the potential PET-MAD (PET-MAD-S 1.6, learned from r²SCAN without spin), with D3(BJ) added, from many conformers at a few sites of each kind, by climbing from half-made bonds and by driving them. DFT followed the likeliest paths of the likeliest sorts, going by their tops and by how firmly their products are held. A product is its own path's unless its outcome says otherwise, and a lower one may lie at another site. A saddle has a negative curvature in DFT, and was followed down on both sides. No barrier was searched for between the layer and a path's own start. A lower path, or another reaction altogether, may exist.", "warnings": "The optimiser's points go through the program's interface for dynamics, which can warn of a trajectory's energy whenever the search jumps to an unrelated structure. A real change of electronic state at a given structure shows against its single point, and is then listed as a doubt.", "states": "All of these are r²SCAN+rVV10's, unless a key names another method. An atom's number is its place in the cell, and a bonded neighbour is any atom within about 1.3 times the sum of the covalent radii, which at a saddle can be a mere contact. Energies count from the surface before the step, with any arriving gas far away. An imaginary wavenumber is from DFT's curvature along a direction that the optimiser's model gave, so its size is a lower limit. Atoms' moments are Hirshfeld's. Where a molecule has no bound empty level, its LUMO is a state of its box. The dipole is the whole cell's, and is positive where its positive end is on top. Lists of vibrations hold the other atoms still, and so can give a smaller imaginary one. Positions are those of the molecule and the atoms that hold it, with the vacuum along +z."}, "known_errors": ["This method's transition states missed our check against measurements: r²SCAN+rVV10 put 18 of 19, mostly of small molecules on silicon and metals, lower against the gas than experiments do, and was off by 0.38 eV on average (76% of their mean size, or 3.7 decades in a rate at 250 °C), and rev-vdW-DF2 by 0.30 eV (59%). A second check judged r²SCAN+rVV10's mean errors by pass marks that we fixed beforehand. Its measurements are mostly of small molecules, and its desorptions mostly of weakly bound ones, near 200 K. The 55 free-energy barriers to desorption from metals were 22% off, mostly too high, which passes, but is no better than guessing one value for all (rev-vdW-DF2 was 30% off, mostly too low, and misses). Without Au and Ag r²SCAN+rVV10's error is 32%, which would miss. The 31 on bare oxides and graphite were 18% off, which passes (rev-vdW-DF2 was 29% off, and misses). The 20 prefactors of desorption were 1.5 decades off, mostly too high, which only just passes, but is no better than guessing one value for all. The 16 free-energy barriers to a first reaction on metals were 26% off, mostly too low, which misses (rev-vdW-DF2 was 26% off, mostly too low, and misses). The 14 free-energy barriers to a layer's decomposition on metals were 51% off, mostly too high, which misses, and is no better than guessing one value for all (rev-vdW-DF2 was 50% off, and misses). The worst was four times too high, in a perfect layer that left its fragments no free site, and 3 more layers gave no value. The 10 chances that a precursor reacts at a collision were 4.2 decades off, too high in 8, which misses, and is no better than guessing one value for all (rev-vdW-DF2 was 4.0 decades off, too high in 8, and misses). About half of those references are our estimates from the dose that saturates a face, whereas the calculation is for its best site. The 12 chances that H₂ or CH₄ reacts at a collision with a metal were 1.6 decades off, too high in 12, which passes (rev-vdW-DF2 was 1.0 decades off, too high in 10, and passes). The 43 full layers' densities were 27% off, which misses. On metals the outcome was right for 42 of 43 molecules that react on heating, and 18 of 27 that leave whole, which misses. Another 5 of its slowest cases hadn't ended. No rate was checked for a precursor of Mo, Ru or Hf, on a native oxide, or for any precursor on a layer.", "Outside the rates, energies are electronic ones, extrapolated to no smearing, with no zero-point, thermal or entropy terms and no spin–orbit coupling. They hold for this slab and coverage, and the slab's size wasn't varied for this case.", "The layer is one small, perfect patch, and its neighbours' rearranging adds noise to every energy. A molecule beside a gap, a step or an earlier loss may go much sooner. One that has made further bonds to the face or to its neighbours, which this layer leaves out, may go much later.", "These are calculated steps on ideal slabs, and no forecast of whether or where a film grows, even where the methods agree. A rule that we built on such steps called 22 of 50 published cases of selective deposition rightly (44%), where always saying “no selectivity” gets 25.", "The TiSi₂(001) slab isn't in its lowest form. The values here count from the slab as it was prepared, unless they say otherwise. We didn't test whether a state has taken a lower form."], "doubts": ["Some of these results are doubtful; see the notes after them."], "reactions": [{"sort": "loss of an alkene", "equation": "C₂H₅O* → C₂H₄ + OH*", "reacting_bonds": {"where_the_path's_search_began": "with a hydrogen going to an O atom bonded to one C and one Ti, for the third molecule that was tried", "bonds_to_form": ["H137–O135"], "bonds_to_break": ["O135–C134", "C133–H137"]}, "outcome": "Two saddles were found on the path.", "values": [{"quantity": "energy of the highest saddle, from the surface before it", "eV": {"r²SCAN+rVV10": 1.69, "optB88-vdW": 1.67, "rev-vdW-DF2": 1.65, "RPBE": 2.09}, "agreement": "The slab's 3 methods with dispersion agree on the sign, and span 0.04 eV, or 2% of r²SCAN+rVV10's value. RPBE, without dispersion, has the same sign as r²SCAN+rVV10."}, {"quantity": "reaction energy with all the products on the surface, from the surface before it", "eV": {"r²SCAN+rVV10": 0.78, "optB88-vdW": 0.81, "rev-vdW-DF2": 0.82, "RPBE": 1.14}, "agreement": "The slab's 3 methods with dispersion agree on the sign, and span 0.04 eV, or 5% of r²SCAN+rVV10's value. RPBE, without dispersion, has the same sign as r²SCAN+rVV10."}, {"quantity": "reaction energy with the by-product in the gas, from the surface before it", "eV": {"r²SCAN+rVV10": 1.2, "optB88-vdW": 1.27, "rev-vdW-DF2": 1.17, "RPBE": 0.72}, "agreement": "The slab's 3 methods with dispersion agree on the sign, and span 0.10 eV, or 8% of r²SCAN+rVV10's value. RPBE, without dispersion, has the same sign as r²SCAN+rVV10."}, {"quantity": "desorption energy of the by-product, which includes the surface's relaxation afterwards, with no barrier searched for"}], "notes": ["Where two minima follow each other on the path, the saddle between them wasn't located. They can differ in conformation or in bonding."], "states": [{"state": "the path's start", "is": "a minimum", "energy_eV": 0.12, "lengths_Å": {"H137–O135": 2.67, "O135–C134": 1.44, "C133–H137": 1.09}, "other_bonds_since_the_reactants": "Ti79–H159 and Si83–O135 formed"}, {"state": "saddle 1", "is": "a saddle", "energy_eV": 1.47, "lengths_Å": {"H137–O135": 2.87, "O135–C134": 2.1, "C133–H137": 1.09}, "angles_deg": {"C134–O135–H137": 47, "C133–H137–O135": 72}, "imaginary_wavenumber_per_cm": 503, "bonded_neighbours_Å": {"C133": "H137 1.09, H136 1.09, H138 1.10, C134 1.47", "C134": "H139 1.08, H140 1.08, C133 1.47", "O135": "Si83 1.70, Ti79 1.98", "H137": "C133 1.09"}, "bader_charges_e": {"C133": 0.05, "C134": 0.06, "O135": -1.39, "H137": 0.02}, "moments_muB": {"cell": -0.56, "C133": -0.03, "C134": -0.4, "O135": 0.01, "H137": -0.01}, "work_function_eV": 3.3, "dipole_e_Å": 0.52, "other_bonds_since_the_reactants": "Ti79–H159 and Si83–O135 formed"}, {"state": "intermediate 1", "is": "a minimum", "energy_eV": 1.05, "lengths_Å": {"H137–O135": 2.82, "O135–C134": 3.21, "C133–H137": 1.1}, "other_bonds_since_the_reactants": "Ti79–H159 and Si83–O135 formed"}, {"state": "intermediate 2", "is": "a minimum", "energy_eV": 0.89, "lengths_Å": {"H137–O135": 2.36, "O135–C134": 3.34, "C133–H137": 1.1}, "other_bonds_since_the_reactants": "Ti79–H159 and Si83–O135 formed"}, {"state": "saddle 2", "is": "a saddle", "energy_eV": 1.69, "lengths_Å": {"H137–O135": 1.27, "O135–C134": 3.09, "C133–H137": 1.34}, "angles_deg": {"C134–O135–H137": 33, "C133–H137–O135": 165}, "imaginary_wavenumber_per_cm": 1796, "bonded_neighbours_Å": {"C133": "H138 1.09, H136 1.09, H137 1.34, C134 1.40", "C134": "H140 1.08, H139 1.08, C133 1.40", "O135": "Si83 1.72, Ti79 2.06", "H137": "C133 1.34"}, "bader_charges_e": {"C133": -0.15, "C134": -0.11, "O135": -1.44, "H137": 0.41}, "moments_muB": {"cell": -0.73, "C133": -0.04, "C134": -0.24, "O135": 0.0, "H137": -0.03}, "work_function_eV": 3.34, "dipole_e_Å": 0.49, "other_bonds_since_the_reactants": "Ti79–H159 and Si83–O135 formed"}, {"state": "the path's end", "is": "a minimum", "energy_eV": 0.78, "lengths_Å": {"H137–O135": 0.98, "O135–C134": 3.58, "C133–H137": 2.71}, "bonded_neighbours_Å": {"C133": "H136 1.08, H138 1.09, C134 1.33", "C134": "H140 1.08, H139 1.09, C133 1.33", "O135": "H137 0.98, Si83 1.79, Ti79 2.22", "H137": "O135 0.98"}, "bader_charges_e": {"C133": -0.05, "C134": -0.07, "O135": -1.44, "H137": 0.58}, "work_function_eV": 3.33, "dipole_e_Å": 0.49, "other_bonds_since_the_reactants": "Ti79–H159 and Si83–O135 formed"}, {"state": "the surface after the step", "is": "a minimum", "lengths_Å": {"H137–O135": 0.98}, "bonded_neighbours_Å": {"O135": "H137 0.98, Si83 1.80, Ti79 2.22", "H137": "O135 0.98"}, "bader_charges_e": {"O135": -1.43, "H137": 0.58}, "work_function_eV": 3.33, "dipole_e_Å": 0.5, "other_bonds_since_the_reactants": "Ti79–H159 and Si83–O135 formed"}, {"state": "the leaving gas", "is": "a molecule of C₂H₄", "bonded_neighbours_Å": {"C133": "H138 1.08, H136 1.08, C134 1.32", "C134": "H139 1.08, H140 1.08, C133 1.32"}, "bader_charges_e": {"C133": -0.03, "C134": -0.03}, "homo_lumo_gap_eV": {"r²SCAN+rVV10": 6.24}}], "vibrations_at_its_top": {"method": "r²SCAN+rVV10, harmonic, with imaginary wavenumbers written as negative", "moving_atoms": "C2H6O", "zero_point_energy_less_the_reactants_eV": -0.27, "wavenumbers_per_cm": [3222, 3155, 3126, 3068, 1525, 1439, 1394, 1308, 1261, 1227, 1186, 953, 823, 816, 813, 741, 689, 679, 410, 360, 342, 279, 187, 170, 120, 72, -1797]}, "positions_Å": {"saddle 2": "Ti79 1.44 7.03 12.46; Si83 -0.54 4.94 12.47; C133 0.34 6.97 15.93; C134 0.78 8.21 15.46; O135 0.41 5.72 13.67; H136 1.06 6.37 16.48; H137 0.24 6.24 14.81; H138 -0.68 6.91 16.30; H139 0.08 8.99 15.17; H140 1.83 8.46 15.38", "the surface after the step": "Ti79 1.43 7.04 12.44; Si83 -0.54 4.87 12.41; O135 0.32 5.67 13.78; H137 -0.34 6.24 14.24"}}, {"sort": "O–C scission", "equation": "C₂H₅O* → C₂H₅* + O*", "reacting_bonds": {"where_the_path's_search_began": "with the C brought to a Ti atom bonded to one O, eight Si and two Ti, for the second molecule that was tried", "bonds_to_break": ["O117–C116"], "pairs_that_the_search_drew_together": ["C116–Ti80"]}, "outcome": "One saddle was found on the path. DFT relaxed another start to a lower form of the product than the path's end, and that gives the reaction energy. This path wasn't joined to it.", "doubts": ["Some of these results are doubtful; see the notes after them."], "values": [{"quantity": "energy of the highest saddle, from the surface before it", "eV": {"optB88-vdW": 1.64, "rev-vdW-DF2": 1.68, "RPBE": 1.91}}, {"quantity": "reaction energy with all the products on the surface, from the surface before it", "eV": {"r²SCAN+rVV10": 0.13, "optB88-vdW": 0.17, "rev-vdW-DF2": 0.22, "RPBE": 0.45}, "agreement": "The slab's 3 methods with dispersion agree on the sign, and span 0.09 eV, or 69% of r²SCAN+rVV10's value. RPBE, without dispersion, has the same sign as r²SCAN+rVV10."}], "states": [{"state": "the saddle", "is": "a saddle", "lengths_Å": {"O117–C116": 2.2, "C116–Ti80": 3.43}, "imaginary_wavenumber_per_cm": 420, "bonded_neighbours_Å": {"Ti80": "O117 1.96, H168 2.08, 8 Si at 2.63 to 2.82", "C116": "H122 1.08, H121 1.08, C115 1.47", "O117": "Si96 1.72, Ti80 1.96"}, "bader_charges_e": {"Ti80": 1.46, "C116": 0.02, "O117": -1.37}, "moments_muB": {"cell": 0.48, "Ti80": 0.01, "C116": 0.41, "O117": -0.02}, "work_function_eV": 3.29, "dipole_e_Å": 0.53, "other_bonds_since_the_reactants": "Ti80–H168 and Si96–O117 formed, and Ti73–H114 parted"}, {"state": "the products together on the surface", "bonded_neighbours_Å": {"Ti80": "H168 2.02, C116 2.21, O117 2.27, Si86 2.68, Si90 2.69, Si64 2.69, Si95 2.70, Si71 2.70, Si88 2.74, Si84 2.82", "C116": "H121 1.10, H122 1.10, C115 1.53, Ti80 2.21", "O117": "Si96 1.74, Si86 1.75, Ti80 2.27"}, "bader_charges_e": {"Ti80": 1.5, "C116": -0.35, "O117": -1.65}, "work_function_eV": 3.57, "dipole_e_Å": 0.29}], "notes_on_the_results": {"doubts": ["By the path's start, Ti73–H114 parted too. The energies include that."]}}, {"sort": "loss of a β hydrogen", "equation": "C₂H₅O* → C₂H₄O + H*", "reacting_bonds": {"where_the_path's_search_began": "with that hydrogen brought to a Ti atom bonded to one O, eight Si and two Ti, for the third molecule that was tried", "bonds_to_break": ["C134–H139"], "pairs_that_the_search_drew_together": ["H139–Ti79"], "bonds_free_to_break_or_stay": ["O135–Ti79"]}, "outcome": "One saddle was found on the path.", "values": [{"quantity": "energy of the highest saddle, from the surface before it", "eV": {"r²SCAN+rVV10": 1.7, "rev-vdW-DF2": 1.63, "RPBE": 2.02}}, {"quantity": "largest rise to a saddle on the path itself", "definition": "The energy of the saddle less that of the path's start.", "eV": {"r²SCAN+rVV10": 1.75, "optB88-vdW": 1.74, "rev-vdW-DF2": 1.64}}, {"quantity": "reaction energy with all the products on the surface, from the surface before it", "eV": {"r²SCAN+rVV10": 1.56, "optB88-vdW": 1.55, "rev-vdW-DF2": 1.5, "RPBE": 1.98}, "agreement": "The slab's 3 methods with dispersion agree on the sign, and span 0.06 eV, or 4% of r²SCAN+rVV10's value. RPBE, without dispersion, has the same sign as r²SCAN+rVV10."}, {"quantity": "reaction energy with the by-product in the gas, from the surface before it", "eV": {"optB88-vdW": 2.41, "rev-vdW-DF2": 2.24, "RPBE": 1.44}}, {"quantity": "desorption energy of the by-product, which includes the surface's relaxation afterwards, with no barrier searched for"}], "states": [{"state": "the saddle", "is": "a saddle", "energy_eV": 1.7, "lengths_Å": {"C134–H139": 1.88, "H139–Ti79": 1.87, "O135–Ti79": 1.99}, "imaginary_wavenumber_per_cm": 284, "bonded_neighbours_Å": {"Ti79": "H139 1.87, O135 1.99, C134 2.39, 8 Si at 2.62 to 2.92", "C134": "H140 1.10, O135 1.31, C133 1.50, Ti79 2.39", "O135": "C134 1.31, Ti79 1.99", "H139": "Si83 1.64, Ti79 1.87"}, "bader_charges_e": {"Ti79": 1.45, "C134": 0.64, "O135": -1.2, "H139": -0.58}, "work_function_eV": 3.35, "dipole_e_Å": 0.48, "other_bonds_since_the_reactants": "Ti75–H141 and Si83–H139 formed"}, {"state": "the path's end", "is": "a minimum", "energy_eV": 1.56, "lengths_Å": {"C134–H139": 2.36, "H139–Ti79": 1.92, "O135–Ti79": 1.91}, "bonded_neighbours_Å": {"Ti79": "O135 1.91, H139 1.92, C134 2.34, 8 Si at 2.57 to 2.95", "C134": "H140 1.10, O135 1.35, C133 1.51, Ti79 2.34", "O135": "C134 1.35, Ti79 1.91", "H139": "Si83 1.56, Ti79 1.92"}, "bader_charges_e": {"Ti79": 1.49, "C134": 0.44, "O135": -1.15, "H139": -0.68}, "work_function_eV": 3.41, "dipole_e_Å": 0.43, "other_bonds_since_the_reactants": "Ti75–H141, Ti79–C134 and Si83–H139 formed"}, {"state": "the surface after the step", "is": "a minimum", "lengths_Å": {"H139–Ti79": 2.0}, "bonded_neighbours_Å": {"Ti79": "H159 1.97, H139 2.00, 8 Si at 2.56 to 2.89", "H139": "Si83 1.62, Ti79 2.00"}, "bader_charges_e": {"Ti79": 1.31, "H139": -0.69}, "work_function_eV": 3.37, "dipole_e_Å": 0.46, "other_bonds_since_the_reactants": "Ti79–H159 and Si83–H139 formed"}]}], "notes_on_the_results": {"doubts": ["This four-layer slab takes a slight (2×1) distortion, which is calculated and not a measured one.", "The layer is crowded, in that its weakest molecule gains 1.0 eV less than a lone one in r²SCAN+rVV10. Any one molecule's loss can relieve that, so a fast loss may only thin the layer.", "In C₂H₅O* → C₂H₅* + O* nothing was followed to the gas. Its products were reached by no joined path, and may still lie far above their lowest places. So the molecule may decompose nearly as fast as it crosses that top."]}, "run_times": ["r²SCAN+rVV10 relaxation, with the learned potential PET-MAD choosing the steps, 5 runs (161 to 168 atoms): 166 to 409 s each on 16 vCPUs (AMD EPYC, Intel Xeon).", "r²SCAN+rVV10 single point, with a search for lower electronic states, 26 runs (161 to 168 atoms): 610 to 2,398 s each on 16 vCPUs (AMD EPYC, Intel Xeon).", "search for the step's paths with the learned potential PET-MAD and D3(BJ), 3 runs (168 atoms): 1,582 to 10,446 s each on 32 vCPUs (AMD EPYC, Intel Xeon).", "r²SCAN+rVV10 search for saddles and their ends in the DFT code, with the learned potential PET-MAD choosing the steps, 5 runs (168 atoms): 3,278 to 25,102 s each on 16 vCPUs (AMD EPYC, Intel Xeon).", "r²SCAN+rVV10 relaxation of a molecule in the DFT code, with the learned potential PET-MAD choosing the steps, 2 runs (6 to 7 atoms): 28 to 37 s each on 8 vCPUs (AMD EPYC, Intel Xeon).", "r²SCAN+rVV10 single point of a molecule in the DFT code, with a search for lower electronic states, 2 runs (6 to 7 atoms): 26 to 75 s each on 8 vCPUs (AMD EPYC, Intel Xeon).", "rev-vdW-DF2 single point of a molecule in the DFT code, with a search for lower electronic states, 2 runs (6 to 7 atoms): 40 to 43 s each on 8 vCPUs (Intel Xeon).", "optB88-vdW single point of a molecule in the DFT code, with a search for lower electronic states, 2 runs (6 to 7 atoms): 40 to 46 s each on 8 vCPUs (Intel Xeon).", "RPBE single point of a molecule in the DFT code, with a search for lower electronic states, 2 runs (6 to 7 atoms): 22 to 31 s each on 8 vCPUs (Intel Xeon).", "rev-vdW-DF2 single point, with a search for lower electronic states, 2 runs (168 atoms): 480 to 1,421 s each on 16 vCPUs (Intel Xeon).", "optB88-vdW single point, with a search for lower electronic states, 2 runs (168 atoms): 418 to 1,101 s each on 16 vCPUs (AMD EPYC, Intel Xeon).", "RPBE single point, with a search for lower electronic states, 2 runs (168 atoms): 1,023 to 1,567 s each on 16 vCPUs (Intel Xeon).", "rev-vdW-DF2 single points on 4 structures in the DFT code, with a search for lower electronic states, 2 runs (168 atoms): 999 to 1,602 s each on 16 vCPUs (AMD EPYC).", "optB88-vdW single points on 4 structures in the DFT code, with a search for lower electronic states, 2 runs (168 atoms): 1,660 to 4,796 s each on 16 vCPUs (AMD EPYC, Intel Xeon).", "RPBE single points on 4 structures in the DFT code, with a search for lower electronic states, 2 runs (168 atoms): 2,325 to 4,003 s each on 16 vCPUs (Intel Xeon).", "rev-vdW-DF2 single points on 2 structures in the DFT code, with a search for lower electronic states (168 atoms): 2,081 s on 16 vCPUs (Intel Xeon).", "optB88-vdW single points on 2 structures in the DFT code, with a search for lower electronic states (168 atoms): 1,257 s on 16 vCPUs (Intel Xeon).", "RPBE single points on 2 structures in the DFT code, with a search for lower electronic states (168 atoms): 1,152 s on 16 vCPUs (Intel Xeon).", "r²SCAN+rVV10 force constants by finite differences in the DFT code, 8 runs (162 to 168 atoms): 1,548 to 6,546 s each on 16 vCPUs (Intel Xeon).", "r²SCAN+rVV10 force constants by finite differences in the DFT code (6 atoms): 190 s on 8 vCPUs (Intel Xeon)."]}